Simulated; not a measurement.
{"formula": "Ti4Rh3Pd2", "space_group": "C2/m", "property": "electric field gradients and quadrupole couplings", "method": {"name": "r²SCAN", "program": "our DFT code", "known_error": "In our tests on 74 crystals, 83 quadrupole couplings of various elements lay typically 10% from the measured ones, and within 25% four times in five, though small ones can be far off."}, "notes": ["The gradients are for atoms at rest. Vzz is the tensor's principal value of largest size. A coupling is the size of eQVzz/h, for the isotope's tabulated quadrupole moment Q (Stone, IAEA, INDC(NDS)-0833, 2021). A site's number counts its element's sites in the structure's order.", "The gradient at Pd is what is left of large parts that cancel. In our repeats of gradients over 0.3 × 10²¹ V/m² that passed our other checks, our DFT code's and VASP's sizes differed by over a quarter at 3 of 36 sites of Pd and 12 of 55 of Pt."], "caution": "Some of these results are doubtful; see the notes after them.", "structure": {"cell": {"a": 8.319, "b": 4.044, "c": 8.164, "beta": 99.72}, "sites": [["Ti", "4i", 0.0289, 0, 0.346], ["Ti", "4i", 0.3444, 0, 0.1199], ["Rh", "2a", 0, 0, 0], ["Rh", "4i", 0.3417, 0, 0.4199], ["Pd", "4i", 0.3253, 0, 0.7888]], "relaxed_in": "r²SCAN", "starting_structure": "a calculated one from the Alexandria database"}, "values": {"sites": {"Ti1": {"Vzz_1e21_V_per_m2": -1.73, "asymmetry": 0.97, "isotope": "49Ti", "quadrupole_coupling_size_MHz": 10.3, "highest_NQR_line_MHz": 1.99}, "Ti2": {"Vzz_1e21_V_per_m2": -2.63, "asymmetry": 0.27, "Vzz_axis": "at 17° to its shortest bond (to Rh)", "isotope": "49Ti", "quadrupole_coupling_size_MHz": 15.7, "highest_NQR_line_MHz": 3.34}, "Rh1": {"Vzz_1e21_V_per_m2": -3.97, "asymmetry": 0.35}, "Rh2": {"Vzz_1e21_V_per_m2": 7.19, "asymmetry": 0.16}, "Pd": {"Vzz_1e21_V_per_m2": 7.96, "asymmetry": 0.49, "isotope": "105Pd", "quadrupole_coupling_size_MHz": 127, "highest_NQR_line_MHz": 36.6}}}, "ground_state": {"method": "r²SCAN", "program": "our DFT code", "energy_above_hull_meV_per_atom": 103, "magnetic_order": "none"}, "notes_on_the_results": {"notes": ["At Rh1, Rh2 and Pd, a coarser mesh of k-points may change the gradient by up to a quarter, or by 0.04 × 10²¹ V/m² where it is small.", "Where the asymmetry is near 1, Vzz's sign and axis say little."]}, "run_times": {"this_property": ["Our DFT code, r²SCAN single point with electric field gradients, 2 runs (9 atoms): 47 s (1,440 k-points) and 76 s (3,000 k-points) on 16 vCPUs (Intel Xeon)."]}}